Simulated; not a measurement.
{"material": "amorphous As₂₂Sb₂₁Ge₂₀Te₃₇", "family": "selector and phase-change alloys", "design": {"base": "Te", "second": "As", "second_percent": 22, "third": "Ge", "third_percent": 20, "fourth": "Sb", "fourth_percent": 21}, "nominal_atomic_percent": {"As": 22.0, "Ge": 20.0, "Sb": 21.0, "Te": 37.0}, "method": "One cell of this glass, which learned potentials quenched from the melt and DFT then relaxed. One cell's values scatter about the glass's. The melts were cooled under a load, which was chosen to bring six trial glasses near their measured densities. So fast a quench leaves more disorder than a real glass has, and the composition may really crystallise or unmix. VASP then calculated the cells in r²SCAN+rVV10 at one k-point, without spin. A cell counts as relaxed if no force is over 0.15 eV/Å. A learned potential proposes how the ions follow a strain or a field, and directions in which it slides are pinned. That can leave one cell's modulus a fifth too high. The moduli are Voigt's averages, an upper bound. Neighbours are counted within 0.4 Å of the sum of their covalent radii but not across four-membered rings, and their means are over the atoms. The mean bond length averages each kind of bond's median. The formation energy is from the elements' crystals and molecules, whose runs had their own cutoff and k-meshes, with no correction. The electrons' responses are plain r²SCAN's. The spectrum is of independent electrons on a finer mesh, with the empty bands raised by HSE06's shift. Tauc's line is fitted where α is 100,000 to 400,000 per cm. The index is at 1550 nm, from that spectrum alone. The index leaves out the defects' absorption, below the Tauc gap or under 0.25 eV in r²SCAN. A nearly gapless cell's index can be a fifth from the others'.", "check_against_measurements": {"summary": "Against measurements on chalcogenide films and glasses, this method's mean error, and its root-mean-square error in a change, were: density 3% low and 4% (32 cases, and 1 with no value); Young's modulus 14% low and 20% (32 cases); index 7% high and 11% (18 cases); dielectric constant κ 4% high and 24% (8 cases, and 2 with no value); Tauc gap 22% low and 29% (27 cases). Over amorphous materials of all sorts, they were 1% high and 2% for 50 bond lengths, and 1% high and 13% for 53 coordination numbers. Between like materials the Tauc gap did no better than predicting no change. There were too few cases to judge dielectric constant κ. No formation energy or thermal conductivity was compared.", "properties": {"density": {"bar": "met", "least_change_taken_as_resolved": "10%"}, "Young's modulus": {"bar": "missed, with an error in a change of 20%, against a bar of 13% and 44% for predicting no change", "least_change_taken_as_resolved": "22%"}, "refractive index": {"bar": "missed, with an error in a change of 11%, against a bar of 3.5% and 22% for predicting no change", "least_change_taken_as_resolved": "13%"}, "mean bond length": {"bar": "missed, with an error in a change of 2.7% among films, against a bar of 2% and 22% for predicting no change", "least_change_taken_as_resolved": "4%"}, "mean coordination number": {"bar": "missed, with an error in a change of 13% (15% among films), against a bar of 10% and 69% for predicting no change", "least_change_taken_as_resolved": "17%"}}, "failed": {"Tauc gap, between like materials": "an error in a change of 29%, against a bar of 9% and 24% for predicting no change"}}, "atoms_in_the_cell": {"As": 21, "Ge": 20, "Sb": 21, "Te": 36}, "density_g_per_cm3": 5.445, "youngs_modulus_gpa": 23.841, "mean_coordination": 2.878, "mean_bond_length_angstrom": 2.675, "formation_energy_ev_per_atom": 0.063, "static_dielectric_constant": 30.414, "refractive_index": 4.666, "tauc_gap_ev": 0.592, "bulk_modulus_gpa": 19.275, "shear_modulus_gpa": 9.213, "electronic_dielectric_constant": 18.815, "hse06_gap_between_levels_at_gamma_ev": 0.856, "failures": [], "structure_from_the_learned_potential": {"cubic_cell_side_angstrom": 14.435, "positions_angstrom": {"As": [[13.149, 2.302, 8.753], [10.588, 0.746, 10.772], [3.779, 13.665, 4.85], [2.395, 9.297, 13.212], [12.101, 1.386, 1.41], [0.26, 7.068, 5.481], [12.493, 0.368, 5.048], [9.916, 8.993, 6.772], [1.958, 10.943, 5.849], [2.842, 3.325, 3.922], [12.831, 3.64, 2.133], [4.851, 13.003, 7.022], [14.133, 2.595, 12.612], [0.843, 12.566, 7.304], [8.095, 7.812, 5.576], [9.897, 8.617, 0.359], [14.055, 3.483, 6.803], [0.727, 2.282, 3.111], [0.181, 1.484, 5.352], [1.01, 0.172, 1.835], [1.135, 7.172, 7.751]], "Ge": [[1.971, 0.041, 6.295], [4.561, 1.524, 4.386], [1.318, 9.21, 1.003], [13.947, 0.838, 14.317], [2.404, 9.289, 7.572], [5.007, 5.208, 1.483], [7.38, 13.374, 3.53], [3.166, 11.54, 14.02], [6.858, 8.456, 11.715], [5.217, 0.274, 13.216], [8.319, 1.404, 11.41], [1.782, 3.669, 8.061], [6.745, 1.825, 5.664], [10.497, 2.236, 14.2], [12.999, 12.861, 6.476], [13.865, 4.292, 14.347], [0.07, 9.717, 12.528], [7.394, 2.867, 1.966], [5.895, 10.87, 6.299], [0.287, 11.063, 10.417]], "Sb": [[11.3, 9.202, 10.895], [6.186, 11.072, 11.546], [3.275, 3.168, 1.205], [6.708, 4.76, 13.903], [8.64, 9.702, 3.734], [11.683, 12.842, 8.774], [4.28, 6.061, 9.766], [5.569, 3.441, 9.769], [1.503, 6.879, 2.298], [7.206, 14.304, 7.421], [9.729, 4.307, 8.099], [9.931, 7.438, 8.954], [14.082, 13.671, 10.31], [10.7, 1.334, 8.168], [11.52, 3.029, 11.887], [13.048, 13.463, 2.751], [8.17, 10.84, 7.744], [0.239, 9.53, 4.356], [9.174, 6.117, 3.744], [10.151, 11.199, 14.054], [12.089, 6.95, 5.978]], "Te": [[6.22, 4.67, 3.677], [11.005, 4.348, 5.395], [13.647, 7.406, 11.459], [3.076, 1.406, 8.23], [6.038, 10.865, 3.662], [12.556, 4.855, 9.163], [1.688, 5.57, 14.193], [4.185, 7.603, 2.136], [7.115, 7.884, 9.157], [5.015, 6.779, 12.598], [4.692, 3.019, 12.75], [8.388, 0.778, 13.952], [3.155, 5.561, 6.845], [7.695, 8.012, 1.653], [12.139, 6.12, 13.596], [8.808, 1.752, 4.013], [12.294, 10.982, 4.815], [2.784, 10.434, 9.881], [1.923, 4.564, 10.518], [6.837, 4.057, 7.046], [8.161, 4.046, 10.862], [13.212, 9.828, 8.649], [6.226, 0.002, 10.685], [2.386, 11.34, 2.1], [4.713, 8.556, 6.66], [9.512, 12.748, 1.964], [10.218, 4.486, 1.082], [2.707, 13.716, 12.651], [8.95, 11.551, 11.483], [13.023, 13.255, 12.96], [9.062, 12.829, 5.771], [13.288, 9.92, 0.414], [5.788, 11.433, 14.282], [11.654, 7.627, 3.26], [9.162, 7.429, 12.582], [5.318, 0.993, 1.933]]}}, "structure_relaxed_by_dft": {"cubic_cell_side_angstrom": 14.586, "positions_angstrom": {"As": [[13.19, 2.639, 8.873], [10.66, 0.823, 10.913], [4.129, 13.714, 4.875], [2.638, 9.418, 13.471], [11.919, 1.273, 1.541], [0.222, 7.326, 5.5], [12.872, 0.148, 4.803], [9.66, 8.844, 6.8], [1.915, 11.033, 5.884], [3.294, 3.212, 4.578], [12.926, 3.367, 2.315], [4.813, 13.02, 7.146], [14.178, 2.539, 12.956], [1.043, 12.897, 7.222], [7.974, 8.137, 5.208], [10.073, 8.507, 14.569], [14.154, 3.519, 6.77], [0.61, 2.588, 3.006], [0.259, 1.573, 5.241], [1.113, 0.525, 1.657], [1.007, 7.412, 7.831]], "Ge": [[1.711, 14.099, 5.205], [4.884, 1.454, 4.67], [1.486, 9.425, 1.109], [13.796, 0.793, 0.033], [2.442, 9.423, 7.631], [5.158, 5.146, 1.548], [7.749, 13.708, 3.619], [3.523, 11.623, 14.177], [6.854, 8.197, 11.753], [5.137, 0.371, 13.3], [8.371, 1.516, 11.503], [1.683, 3.721, 8.074], [6.92, 1.737, 6.078], [10.543, 2.266, 14.363], [13.256, 13.074, 6.602], [13.881, 4.219, 0.149], [0.368, 10.015, 12.777], [7.979, 2.825, 2.406], [5.902, 10.981, 6.233], [0.383, 11.305, 10.624]], "Sb": [[11.641, 8.842, 11.188], [6.382, 10.863, 11.634], [3.491, 3.065, 1.938], [6.377, 4.543, 13.739], [8.944, 10.227, 3.541], [11.974, 13.273, 8.936], [3.946, 5.927, 9.844], [5.288, 3.231, 9.795], [1.602, 7.01, 2.356], [7.23, 14.202, 7.731], [9.623, 4.492, 8.027], [9.49, 7.246, 8.953], [14.372, 13.957, 10.546], [10.936, 1.353, 8.287], [11.649, 3.09, 12.07], [14.572, 13.256, 3.244], [8.064, 10.792, 7.806], [0.039, 9.805, 4.434], [9.256, 6.527, 3.464], [10.82, 10.798, 13.329], [12.161, 7.328, 5.937]], "Te": [[6.693, 4.821, 3.643], [10.92, 4.804, 5.309], [14.063, 7.646, 12.078], [3.202, 1.654, 8.358], [6.242, 11.218, 3.625], [12.396, 5.191, 8.992], [1.629, 5.437, 0.013], [4.356, 7.555, 2.242], [6.725, 7.8, 9.126], [4.844, 6.743, 12.754], [4.126, 2.883, 12.889], [8.507, 0.694, 14.001], [2.949, 5.74, 6.919], [7.883, 8.645, 1.402], [12.036, 6.0, 14.179], [9.111, 1.764, 4.633], [12.262, 10.968, 5.41], [2.862, 10.707, 9.883], [1.418, 4.723, 10.475], [6.566, 4.067, 7.225], [8.154, 4.102, 10.925], [13.193, 10.091, 9.105], [6.265, 0.08, 10.782], [2.813, 11.471, 2.142], [4.633, 8.699, 6.406], [9.469, 12.89, 1.846], [9.805, 4.525, 0.887], [2.75, 13.703, 12.811], [9.11, 11.362, 11.082], [12.974, 13.485, 12.978], [9.198, 12.818, 6.087], [13.714, 10.472, 0.481], [6.162, 11.617, 14.308], [11.812, 8.122, 3.224], [9.017, 6.996, 12.691], [5.765, 1.096, 2.177]]}}, "run_times": ["melt and quench on a learned NEP in LAMMPS, and an anneal on PET-MAD-S 1.6, 6 runs (98 to 102 atoms): 815 to 1,199 s each on 4 vCPUs (AMD EPYC).", "r²SCAN+rVV10 relaxation in VASP, 6 runs (98 to 102 atoms): 616 to 2,120 s each on 16 vCPUs (AMD EPYC, Intel Xeon).", "r²SCAN response to a field in VASP, 3 runs (98 to 102 atoms): 2,691 to 4,891 s each on 16 vCPUs (AMD EPYC, Intel Xeon).", "r²SCAN+rVV10 force constants in VASP, 3 runs (98 to 102 atoms): 586 to 947 s each on 16 vCPUs (AMD EPYC).", "r²SCAN+rVV10 elastic constants in VASP, 6 runs (98 to 102 atoms): 752 to 1,114 s each on 16 vCPUs (AMD EPYC, Intel Xeon).", "HSE06 levels in VASP, 4 runs (98 to 102 atoms): 196 to 334 s each on 16 vCPUs (AMD EPYC, Intel Xeon).", "r²SCAN optical spectrum in VASP, 4 runs (98 to 102 atoms): 450 to 781 s each on 16 vCPUs (AMD EPYC).", "r²SCAN response to a field in VASP, with no result: 105 s on 16 vCPUs (AMD EPYC)."]}